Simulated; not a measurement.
{"formula": "Sr4Hf3O10", "space_group": "I4/mmm", "property": "core-level binding energy in X-ray photoemission", "of": {"line": "O 1s"}, "method": {"name": "HSE06 without the valence electrons' spin–orbit coupling, with a core electron taken out of one atom in a supercell of 136 atoms, and the valence electrons relaxed (ΔSCF)", "program": "dft", "known_error": "In our tests without moments, this calculation in HSE06 missed 25 measured lines of B to Ti by 0.45 eV on average, mostly on the low side."}, "notes": ["The hole leaves the supercell charged. The DFT code adds 0.41 eV for its periodic images, with the electrons' permittivity of 3.9 to 4.0 that it gives in r²SCAN.", "Counted from the valence band's top, an energy tells as much of that top as of the atom's charge, and a spectrum that is counted from the Fermi level would lie higher.", "The sites of O are numbered as the structure lists them, and a value without a site is the mean over its atoms.", "The energies are the calculation's own, with no measured line to set their scale. In the supercell, the DFT code's search for a lower state of the electrons was off. Satellites, vibrations and surfaces are left out.", "The remaining notes are on the crystal's structure and ground state.", "The gap in r²SCAN is typically 20 to 30% too narrow, by our tests."], "caution": "The crystal's structure or ground state is in some doubt; see the notes after the results.", "values": {"binding_energy_from_the_valence_band_top_eV": 526.42, "binding_energy_from_the_valence_band_top_by_site_eV": {"O1": 526.51, "O2": 526.36, "O3": 525.98, "O4": 526.62}, "counted_from": "the valence band's top"}, "structure": {"cell": {"a": 4.112, "c": 29.121}, "sites": [["Sr", "4e", 0, 0, 0.2957], ["Sr", "4e", 0, 0, 0.4303], ["Hf", "2a", 0, 0, 0], ["Hf", "4e", 0, 0, 0.1424], ["O", "4c", 0, 0.5, 0], ["O", "4e", 0, 0, 0.0708], ["O", "4e", 0, 0, 0.2132], ["O", "8g", 0, 0.5, 0.1409]], "relaxed_in": "r²SCAN", "starting_structure": "a calculated one from the Materials Cloud three-dimensional crystals database, as copied in the data set Massive Atomic Diversity"}, "ground_state": {"method": "r²SCAN", "program": "dft", "energy_above_hull_meV_per_atom": 30, "magnetic_order": "none"}, "notes_on_the_results": {"notes": ["The same calculation in plain r²SCAN gives a mean of 527.82 eV. Part of that difference is the core's own, and alike in all of the element's crystals.", "The remaining notes are on the crystal's structure and ground state.", "Another structure of this formula, one from the Materials Project in space group Cmce, lies 20 meV per atom below the crystal."]}, "run_times": {"this_property": ["HSE06 single point (17 atoms, 16 k-points): 15 s on 16 vCPUs (AMD EPYC).", "r²SCAN DFPT permittivity and Born charges with their ground state (17 atoms, 49 k-points, 49-point k-mesh for the density and further k-points of its own for the field's response): 17 s on 16 vCPUs (AMD EPYC).", "pydefect, image-charge correction: 2 s on 4 vCPUs (Intel Xeon).", "HSE06 ΔSCF core-level binding energy from a ground state and a spin-polarised core-hole run, 4 runs (136 atoms, 2 k-points): 42 to 93 min each on 32 vCPUs, summing to 4.5 h.", "r²SCAN single point (17 atoms, 16 k-points): 7 s on 4 vCPUs (AMD EPYC).", "r²SCAN ΔSCF core-level binding energy from a ground state and a spin-polarised core-hole run, 4 runs (136 atoms, 2 k-points): 2.6 to 3.0 min each on 16 vCPUs (AMD EPYC), summing to 11 min.", "Together these used 146 vCPU-hours."]}}